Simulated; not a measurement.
{"material": "amorphous SiO₂/largely crystalline HfO₂ with an oxide layer of 75% Al and 25% Ac", "family": "dipole layers between amorphous silica and largely crystalline hafnia", "design": {"dopant": "Ac", "codopant": "Al", "share": 75}, "added_cations_1e14_per_cm2": {"Ac": 1.81, "Al": 5.44}, "method": "Learned potentials made this structure. NEP89 quenched the two films, and PET-MAD relaxed them, and then, with every mass set to 25 u, melted the middle of the stack at 5000 K, held it at 3200 K for 4.5 ps, cooled it to 1400 K in 9 ps and then to 100 K, and relaxed it. r²SCAN at 500 eV (PAW, Γ point, dipole correction) then relaxed it for up to 12 steps, towards 0.12 eV/Å. Atoms tagged 0 stayed where the potentials put them, and those tagged 2 moved as one body. The undoped stacks' and crystalline oxides' values were calculated beforehand in the DFT code, with the same PAW files. A threshold shift is the vacuum step of a blank, which is the same stack with a layer of HfO₂, less this stack's.", "check_against_measurements": "This method missed its check: for six elements, differences between mean shifts were 0.32 V off, where 0.25 was allowed and predicting no change gives 0.44. That supports a large change's direction, and not its size. The other quantities are unchecked. No measured shift was compared for Ac. Measured with Al alone, in other stacks: +40 mV for each 10¹⁴/cm² (Suarez-Segovia et al., IEEE Electron Device Letters), and +0.12 V for 0.56 nm of its oxide (Zheng et al., IEEE Transactions on Electron Devices, 2022).", "limits": "There is no silicon channel, gate metal or fixed charge, and the layer was put at the interface by hand. The potentials have no explicit long-range electrostatics. PET-MAD's energies favour large dipoles more than r²SCAN's do, so it probably exaggerates differences between layers. The slab's free faces can set its gap. The melt's height is fixed by an assumed volume for each oxide, which the added thickness mostly repeats.", "note": "This is one small glass. Its step scatters from glass to glass by 0.6 to 1.2 V, depending on the layer, so only the mean of many is a prediction. A state's shares are as the DFT code divides it among the atoms, and another division would give other shares.", "zero_of_the_shifts": "The blank only adds HfO₂ to HfO₂, which should shift nothing, yet its vacuum step lies 0.26 ± 0.05 V from that of the stack with no layer, for an unknown cause. So the zero of these shifts is unsure by about that much, and those from the blank were mostly more negative than the measured ones. This layer's mean shift is negative from the blank and positive from the stack with no layer, so the calculation doesn't show which way it moves a threshold.", "threshold_shift_of_all_cells_V": {"mean": -0.082, "standard_error": 0.082, "cells": 128, "mean_from_the_stack_with_no_layer": 0.183}, "r2SCAN": {"vacuum_step_hafnia_less_silica_eV": -1.47, "slab_gap_eV": 4.167, "highest_filled_state_shares": {"Si": 0.01, "O": 0.94, "Hf": 0.0, "Al": 0.04, "Ac": 0.0}, "lowest_empty_state_shares": {"Si": 0.0, "O": 0.4, "Hf": 0.59, "Al": 0.01, "Ac": 0.0}, "threshold_shift_V": -0.362, "largest_force_left_eV_per_angstrom": 0.064, "dopants": {"Ac": {"effective_coordination_number": 6.05, "oxygen_bond_angstrom": 2.551, "share_of_its_oxygens_on_Si": 0.36, "share_of_its_oxygens_on_Hf": 0.55}, "Al": {"effective_coordination_number": 3.93, "oxygen_bond_angstrom": 1.773, "share_of_its_oxygens_on_Si": 0.41, "share_of_its_oxygens_on_Hf": 0.55}}, "Si_O_Si_bridges": 42, "oxygens_on_one_Si": 12, "O_O_bonds": 0}, "structure_from_the_learned_potentials": {"cell_angstrom": [10.5, 10.5, 29.0], "elements": "Si O O O O Si O Si O O O O O O O O Si O O O O Si Si O Si Si Si Si O O O O O O O O O Si O O O Si Si O O O Si O Si Si Si Si O O Si O O O O O O O Si Si O O Si Si O Si O O Hf O O O Hf O O Hf O Hf Hf Hf O O O Hf Hf Hf O O O O O O O O O O O Hf O Hf Hf O O O Hf Hf O Hf O Hf O O O O O Hf Hf O O O O O Hf O O O O Hf Hf O Hf O O O O O O O Hf Hf Al O O Al Ac O Al O Al O O Al O O Al Ac O O O O", "tags": "11111001100110100000000001110111011111111100100110011011011010110000000121211111112121121212121212212222112111111121222221222111221221112222122211111111111111111111", "positions_angstrom": [[1.214, 9.58, 11.606], [6.344, 4.019, 12.083], [8.604, 8.968, 10.673], [2.382, 10.014, 12.663], [4.042, 0.186, 10.566], [8.188, 0.898, 7.047], [1.486, 5.811, 5.398], [3.701, 0.329, 12.135], [10.222, 6.962, 11.841], [5.612, 6.841, 7.395], [10.018, 4.666, 8.658], [8.184, 3.315, 10.235], [9.679, 5.389, 13.799], [2.063, 1.444, 8.018], [1.712, 8.161, 11.035], [3.98, 1.221, 6.07], [5.26, 0.381, 6.64], [0.76, 6.857, 7.714], [5.217, 0.581, 8.241], [10.128, 4.132, 6.151], [8.543, 2.496, 7.374], [6.962, 6.324, 8.193], [1.515, 7.2, 6.307], [6.756, 0.891, 6.235], [4.861, 9.972, 9.349], [1.238, 6.66, 11.398], [9.37, 2.212, 10.594], [6.226, 0.162, 13.487], [9.312, 0.175, 6.073], [3.446, 1.862, 12.648], [8.168, 5.657, 11.536], [2.002, 6.124, 12.727], [3.102, 7.544, 6.521], [10.293, 9.776, 12.363], [4.853, 9.936, 12.929], [5.714, 0.326, 15.045], [6.228, 9.411, 9.978], [9.702, 5.904, 15.367], [1.405, 0.069, 10.349], [10.243, 1.693, 9.302], [6.584, 5.394, 9.551], [6.859, 2.967, 13.262], [1.259, 4.335, 6.112], [4.125, 8.691, 8.656], [1.436, 5.75, 10.062], [7.865, 5.227, 7.328], [2.407, 1.551, 6.388], [8.108, 7.364, 13.575], [8.985, 6.39, 12.675], [0.943, 5.465, 8.535], [9.067, 4.085, 7.406], [7.697, 9.154, 9.35], [2.915, 6.4, 15.782], [0.387, 9.993, 7.937], [8.745, 10.023, 11.898], [7.611, 9.908, 13.097], [1.448, 0.438, 5.692], [8.524, 0.956, 11.211], [6.198, 3.045, 14.806], [7.754, 7.709, 8.626], [10.392, 2.645, 11.726], [8.077, 10.421, 8.392], [7.281, 4.561, 10.799], [2.709, 2.586, 13.929], [0.643, 8.482, 5.755], [5.111, 9.277, 6.316], [0.287, 9.986, 6.314], [4.492, 8.036, 7.199], [2.027, 2.975, 5.654], [0.948, 0.635, 8.938], [1.867, 4.512, 7.615], [1.259, 3.348, 13.735], [8.812, 9.693, 22.063], [9.24, 4.339, 18.137], [4.931, 9.686, 23.55], [3.858, 2.708, 19.728], [10.472, 0.929, 19.403], [6.391, 2.625, 19.73], [0.314, 4.888, 15.91], [2.673, 6.23, 18.185], [6.88, 7.758, 18.026], [5.358, 7.911, 19.471], [0.977, 0.932, 23.16], [2.656, 2.467, 17.982], [7.697, 0.944, 21.78], [9.095, 6.4, 19.859], [2.576, 1.473, 15.091], [6.229, 0.939, 23.174], [7.898, 6.032, 18.303], [3.569, 6.177, 22.069], [3.92, 9.574, 20.03], [2.122, 9.679, 23.588], [6.41, 6.062, 19.765], [4.931, 6.181, 23.551], [3.813, 6.294, 19.934], [2.124, 6.176, 23.588], [1.194, 2.54, 19.677], [7.377, 6.193, 23.602], [2.126, 2.678, 23.587], [1.111, 6.202, 19.602], [4.981, 4.437, 21.586], [0.98, 7.93, 23.165], [4.978, 0.934, 21.588], [0.978, 4.429, 23.164], [1.771, 5.279, 14.5], [3.435, 4.005, 14.384], [4.934, 2.689, 23.543], [6.744, 4.354, 17.828], [7.892, 2.679, 18.39], [0.055, 8.023, 19.538], [9.576, 8.315, 17.746], [5.142, 0.909, 19.402], [4.359, 5.189, 17.832], [0.24, 4.329, 19.482], [10.224, 0.944, 21.576], [0.054, 7.293, 15.284], [10.229, 7.938, 21.581], [4.982, 7.929, 21.591], [10.182, 9.693, 23.534], [6.228, 4.439, 23.176], [8.815, 6.193, 22.069], [4.01, 8.168, 17.91], [7.7, 7.941, 21.783], [7.377, 2.69, 23.596], [7.374, 9.69, 23.593], [9.142, 9.64, 19.898], [5.265, 4.419, 19.454], [6.358, 9.798, 19.35], [2.451, 0.929, 21.772], [10.183, 6.187, 23.542], [8.976, 0.949, 17.993], [8.813, 2.694, 22.065], [3.567, 9.68, 22.071], [1.238, 9.81, 19.504], [7.897, 9.654, 17.898], [3.566, 0.488, 18.055], [10.226, 4.441, 21.58], [2.455, 7.928, 21.779], [7.699, 4.446, 21.785], [2.451, 4.429, 21.774], [9.141, 2.621, 19.975], [10.185, 2.689, 23.536], [6.23, 7.936, 23.178], [3.567, 2.681, 22.066], [10.102, 2.585, 13.456], [1.029, 1.396, 17.427], [6.258, 1.564, 12.722], [7.446, 7.797, 15.131], [5.2, 5.133, 15.673], [1.572, 8.002, 17.89], [5.608, 1.802, 16.046], [6.476, 1.257, 17.526], [2.789, 9.446, 18.637], [7.832, 9.247, 15.998], [4.317, 2.727, 16.805], [0.415, 8.399, 16.551], [1.847, 4.361, 18.046], [8.233, 6.231, 16.062], [0.992, 0.866, 15.701], [3.818, 8.872, 15.351], [8.412, 3.042, 13.494], [5.705, 7.491, 15.115], [10.257, 1.332, 14.633], [1.383, 9.649, 15.862]]}, "structure_after_r2SCAN": {"cell_angstrom": [10.5, 10.5, 29.0], "elements": "Si O O O O Si O Si O O O O O O O O Si O O O O Si Si O Si Si Si Si O O O O O O O O O Si O O O Si Si O O O Si O Si Si Si Si O O Si O O O O O O O Si Si O O Si Si O Si O O Hf O O O Hf O O Hf O Hf Hf Hf O O O Hf Hf Hf O O O O O O O O O O O Hf O Hf Hf O O O Hf Hf O Hf O Hf O O O O O Hf Hf O O O O O Hf O O O O Hf Hf O Hf O O O O O O O Hf Hf Al O O Al Ac O Al O Al O O Al O O Al Ac O O O O", "tags": "11111001100110100000000001110111011111111100100110011011011010110000000121211111112121121212121212212222112111111121222221222111221221112222122211111111111111111111", "positions_angstrom": [[1.433, 9.604, 11.601], [6.623, 4.148, 12.102], [8.709, 9.027, 10.61], [2.556, 10.179, 12.646], [4.05, 0.23, 10.509], [8.188, 0.898, 7.047], [1.486, 5.811, 5.398], [3.888, 0.422, 12.083], [10.557, 6.984, 11.572], [5.612, 6.841, 7.395], [10.018, 4.666, 8.658], [8.288, 3.305, 10.231], [9.981, 5.404, 13.524], [2.063, 1.444, 8.018], [2.088, 8.254, 10.995], [3.98, 1.221, 6.07], [5.26, 0.381, 6.64], [0.76, 6.857, 7.714], [5.217, 0.581, 8.241], [10.128, 4.132, 6.151], [8.543, 2.496, 7.374], [6.962, 6.324, 8.193], [1.515, 7.2, 6.307], [6.756, 0.891, 6.235], [4.861, 9.972, 9.349], [1.6, 6.73, 11.253], [9.569, 2.301, 10.563], [6.491, 0.25, 13.324], [9.312, 0.175, 6.073], [3.806, 1.97, 12.539], [8.422, 5.754, 11.308], [2.403, 6.211, 12.552], [3.102, 7.544, 6.521], [10.505, 9.627, 12.361], [5.091, 10.048, 12.801], [6.077, 0.417, 14.894], [6.242, 9.417, 9.983], [10.184, 5.971, 15.05], [1.408, 0.11, 10.353], [10.272, 1.726, 9.21], [6.626, 5.394, 9.546], [7.256, 2.992, 13.101], [1.259, 4.335, 6.112], [4.125, 8.691, 8.656], [1.68, 5.774, 9.947], [7.865, 5.227, 7.328], [2.407, 1.551, 6.388], [8.584, 7.503, 13.315], [9.327, 6.437, 12.412], [0.943, 5.465, 8.535], [9.067, 4.085, 7.406], [7.715, 9.158, 9.347], [3.501, 6.523, 15.583], [0.387, 9.993, 7.937], [9.002, 10.009, 11.86], [7.83, 9.909, 13.021], [1.448, 0.438, 5.692], [8.912, 0.998, 11.294], [6.701, 3.055, 14.65], [7.754, 7.709, 8.626], [10.708, 2.88, 11.51], [8.077, 10.421, 8.392], [7.456, 4.62, 10.738], [3.157, 2.784, 13.795], [0.643, 8.482, 5.755], [5.111, 9.277, 6.316], [0.287, 9.986, 6.314], [4.492, 8.036, 7.199], [2.027, 2.975, 5.654], [0.948, 0.635, 8.938], [1.867, 4.512, 7.615], [1.74, 3.538, 13.49], [9.614, 9.803, 21.741], [9.946, 4.468, 17.865], [5.734, 9.796, 23.228], [4.581, 2.804, 19.431], [11.181, 1.033, 19.091], [7.137, 2.732, 19.418], [0.752, 4.91, 15.596], [3.39, 6.369, 17.846], [7.566, 7.878, 17.756], [6.075, 7.996, 19.17], [1.78, 1.042, 22.838], [3.305, 2.546, 17.69], [8.499, 1.054, 21.458], [9.848, 6.508, 19.56], [3.048, 1.771, 15.053], [7.031, 1.049, 22.852], [8.6, 6.151, 18.02], [4.372, 6.287, 21.747], [4.668, 9.716, 19.722], [2.925, 9.789, 23.266], [7.147, 6.136, 19.462], [5.734, 6.291, 23.229], [4.558, 6.386, 19.633], [2.926, 6.287, 23.266], [1.936, 2.662, 19.379], [8.179, 6.303, 23.28], [2.929, 2.788, 23.265], [1.861, 6.326, 19.26], [5.784, 4.547, 21.264], [1.782, 8.04, 22.843], [5.78, 1.044, 21.266], [1.781, 4.54, 22.842], [2.293, 5.434, 14.35], [3.948, 4.16, 14.205], [5.737, 2.799, 23.221], [7.461, 4.46, 17.503], [8.613, 2.794, 18.072], [0.782, 8.12, 19.199], [10.217, 8.325, 17.437], [5.874, 1.027, 19.078], [5.116, 5.423, 17.51], [0.98, 4.448, 19.157], [11.027, 1.054, 21.254], [0.688, 7.276, 14.939], [11.031, 8.048, 21.259], [5.784, 8.039, 21.269], [10.984, 9.803, 23.212], [7.03, 4.549, 22.854], [9.617, 6.303, 21.747], [4.664, 8.274, 17.676], [8.502, 8.051, 21.462], [8.18, 2.801, 23.274], [8.177, 9.801, 23.271], [9.888, 9.741, 19.569], [5.974, 4.512, 19.091], [7.078, 9.904, 19.082], [3.253, 1.04, 21.45], [10.985, 6.298, 23.22], [9.653, 1.045, 17.698], [9.615, 2.804, 21.743], [4.37, 9.79, 21.749], [1.968, 9.892, 19.238], [8.584, 9.764, 17.636], [4.251, 0.572, 17.704], [11.028, 4.551, 21.258], [3.257, 8.038, 21.457], [8.502, 4.556, 21.463], [3.253, 4.539, 21.452], [9.897, 2.726, 19.645], [10.987, 2.799, 23.214], [7.033, 8.047, 22.856], [4.37, 2.791, 21.744], [10.548, 2.815, 13.26], [1.642, 1.433, 17.226], [6.594, 1.627, 12.528], [7.969, 8.02, 14.852], [5.88, 5.27, 15.344], [2.24, 8.147, 17.492], [6.167, 1.881, 15.894], [7.146, 1.321, 17.269], [3.502, 9.572, 18.383], [8.514, 9.4, 15.729], [5.03, 2.925, 16.699], [0.988, 8.455, 16.192], [2.556, 4.47, 17.679], [8.778, 6.393, 15.784], [1.464, 1.01, 15.486], [4.288, 8.993, 15.203], [8.806, 3.088, 13.256], [6.253, 7.696, 14.889], [10.755, 1.58, 14.447], [1.799, 9.79, 15.492]]}, "run_times": ["melt and quench of 2 cells with the learned potential PET-MAD, 64 runs (164 atoms): 2,962 to 7,570 s each on 4 vCPUs (AMD EPYC).", "r²SCAN relaxation, 128 runs (164 atoms): 256 to 1,338 s each on 16 vCPUs (AMD EPYC, Intel Xeon).", "HSE06 single point, 4 runs (164 atoms): 573 to 1,251 s each on 16 vCPUs (AMD EPYC, Intel Xeon)."]}